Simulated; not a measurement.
{"formula": "K3ScV2O8", "space_group": "P-3m1", "property": "Seebeck coefficient against doping and temperature", "of": {"carriers": "holes"}, "method": {"name": "Boltzmann equation at a constant relaxation time, on HSE06's bands with spin–orbit coupling, as our own script fitted them to its levels and r²SCAN's", "program": "The DFT code and BoltzTraP2 26.3.1", "known_error": "In our only tests with gaps over 1 eV in r²SCAN, on three oxides and TiCoSb, whose gaps reach 2.2 eV, it fell short of all 14 measured coefficients, typically by a third."}, "notes": ["BoltzTraP2 interpolated the bands from 118 k-points that symmetry leaves distinct, and misses further points near the edges by about 3 meV.", "Each mass is that of one parabolic band with as many holes and the same conductivity or Seebeck coefficient.", "The values without an axis are for grains of all orientations side by side.", "While one sign of carrier conducts, the coefficient depends on how the relaxation time changes with energy, and not on its length. The second set of values has scattering in proportion to the density of states, which in doped crystals missed measurements by more, nearly always falling short, and sometimes had the wrong sign.", "Doping only moves the Fermi level in the static crystal's bands, which is crude at 10²¹ per cm³. Phonon drag and polarons are left out, and whether the crystal can be so doped or so heated isn't calculated.", "The remaining notes are on the crystal's structure and ground state.", "In a chromate or an alkali metal's vanadate, the gap in r²SCAN can be too wide, as four were by 15 to 23% in our tests."], "caution": "Some of these results are doubtful; see the notes after them.", "structure": {"cell": {"a": 5.755, "c": 7.422}, "sites": [["K", "1a", 0, 0, 0], ["K", "2d", "1/3", "2/3", 0.317], ["Sc", "1b", 0, 0, 0.5], ["V", "2d", "1/3", "2/3", 0.7502], ["O", "2d", "1/3", "2/3", 0.9718], ["O", "6i", 0.1704, 0.8296, 0.6681]], "relaxed_in": "r²SCAN", "starting_structure": "a measured one from the Crystallography Open Database"}, "values": {"net_doping_per_cm3": [1e+18, 1e+19, 1e+20, 1e+21], "seebeck_coefficient_microvolt_per_K": {"300 K": [754, 556, 358, 168], "600 K": [816, 618, 420, 222], "900 K": [848, 650, 451, 253]}, "seebeck_coefficient_with_scattering_by_density_of_states_microvolt_per_K": {"300 K": [699, 501, 305, 128], "600 K": [786, 588, 390, 198], "900 K": [830, 632, 433, 237]}, "seebeck_coefficient_by_axis_microvolt_per_K": {"a": {"300 K": [758, 559, 362, 172], "600 K": [822, 624, 426, 228], "900 K": [854, 656, 458, 259]}, "c": {"300 K": [746, 547, 350, 159], "600 K": [801, 602, 404, 205], "900 K": [830, 632, 433, 234]}}, "conductivity_over_relaxation_time_1e18_per_ohm_m_s": {"300 K": [0.01, 0.1, 1.0, 9.5], "600 K": [0.0078, 0.078, 0.78, 7.4], "900 K": [0.0062, 0.062, 0.62, 5.9]}, "conductivity_over_relaxation_time_by_axis_1e18_per_ohm_m_s": {"a": {"300 K": [0.011, 0.11, 1.1, 10], "600 K": [0.0084, 0.084, 0.84, 8.0], "900 K": [0.0069, 0.069, 0.69, 6.7]}, "c": {"300 K": [0.0093, 0.093, 0.92, 8.5], "600 K": [0.0065, 0.065, 0.65, 6.0], "900 K": [0.0048, 0.048, 0.48, 4.5]}}, "fermi_level_below_the_valence_band_top_eV": {"300 K": [-0.16, -0.11, -0.04, 0.03], "600 K": [-0.39, -0.27, -0.15, -0.02], "900 K": [-0.62, -0.45, -0.27, -0.08]}, "conductivity_mass_in_electron_masses": {"300 K": [2.8, 2.8, 2.8, 3.0], "600 K": [3.6, 3.6, 3.6, 3.8], "900 K": [4.5, 4.5, 4.6, 4.8]}, "seebeck_mass_in_electron_masses": {"300 K": [7.5, 7.5, 7.5, 7.3], "600 K": [6.1, 6.1, 6.1, 5.8], "900 K": [5.2, 5.2, 5.2, 5.0]}, "highest_power_factor_over_relaxation_time_1e10_W_per_m_K2_s": {"300 K": 27, "600 K": 36, "900 K": 38}, "doping_at_that_power_factor_per_cm3": {"300 K": 1e+21, "600 K": 1e+21, "900 K": 1e+21}, "seebeck_coefficient_at_that_power_factor_microvolt_per_K": {"300 K": 168, "600 K": 222, "900 K": 253}, "gap_of_these_bands_eV": 4.7}, "ground_state": {"method": "r²SCAN", "program": "dft", "energy_above_hull_meV_per_atom": 0, "magnetic_order": "none"}, "notes_on_the_results": {"notes": ["The bands are r²SCAN's, corrected by a fit to HSE06's own levels at 38 k-points. Near the edges the fit misses a point that is left out of it by about 4 meV, on average.", "The bands have a gap of 4.70 eV, against a gap of 3.52 eV in r²SCAN with spin–orbit coupling.", "Within 0.3 eV of their top, the valence bands have maxima at M (3 valleys), at A (one valley, shared by 2 bands, 0.09 eV lower), at a point near k = (0, 0.12, 0.1) (6 valleys, 0.24 eV lower) and at Γ (one valley, 0.24 eV lower). Here k is in the reciprocal axes of the conventional cell. Valleys with a barrier of under 15 meV between them count as one.", "The highest power factor is sought among the dopings of 10¹⁷ to 10²¹ per cm³ that give the coefficient the carriers' own sign, and leave the Fermi level within 0.5 eV of the gap. At 300, 600 and 900 K it is still rising at one of those limits."]}, "run_times": {"this_property": ["r²SCAN+SOC single point with band energies, 4 runs (14 atoms, 48 k-points): from 7 s (bands at 6 k-points) to 18 s (bands at 64 k-points) on 16 vCPUs (AMD EPYC), summing to 47 s.", "Gaussian-process model of a hybrid's correction to the bands, 3 runs: 1 to 2 s each on 4 vCPUs (AMD EPYC), summing to 5 s.", "HSE06+SOC single point with band energies, 2 runs (14 atoms, 18 k-points, light settings): 65 s (bands at 14 k-points) and 2.2 min (bands at 18 k-points) on 16 vCPUs (AMD EPYC).", "BoltzTraP2, band interpolation and Boltzmann transport (14 atoms, 11 bands, 118 irreducible k-points): 5 s on 4 vCPUs (AMD EPYC).", "BoltzTraP2, band interpolation and search for valleys (14 atoms, 11 bands, 118 irreducible k-points): 2 s on 4 vCPUs (AMD EPYC).", "Together these used 66 vCPU-minutes."]}}